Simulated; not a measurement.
{"material": "amorphous La₀.₇B₀.₃O₁.₂₉N₀.₁₄ on GaN", "family": "amorphous insulators on GaN and silicon carbide", "design": {"channel": "GaN", "host": "La", "guest": "B", "share": 0.3, "nitrogen": 0.1}, "what": "one periodic stack of amorphous La₀.₇B₀.₃O₁.₂₉N₀.₁₄ and GaN(0001), with two interfaces", "formula": "Ga120La30B13H18N127O63", "method": "Quenched from the melt with the learned potential PET-MAD, and partly relaxed in r²SCAN with the channel's inner planes held. The barriers use this stack's line-up, HSE06 edges for the channel, and dielectric-dependent PBE0 edges for the vibrating glass. The channel is two mirrored halves, whose backs are capped with hydrogen and face each other across a gap.", "check_against_measurements": {"summary": "Barriers for holes were compared with 18 photoemission values from three groups, mostly of simple oxides on GaN. A change of insulator within one group's values was 0.63 eV off, against 1.03 eV for predicting no change, but among the metal oxides alone it was hardly better than predicting no change. Barriers for electrons failed the same check (1.6 eV off, no better than no change), and oxynitrides, the interface's own dipole and the other properties are unchecked.", "properties": {"barrier for holes": {"bar": "missed, with an error in a change of 0.63 eV, where 0.5 was allowed and predicting no change gives 1.03", "least_change_taken_as_resolved": "0.65 eV"}}, "failed": {"barrier for electrons": "an error in a change of 1.63 eV, against a bar of 0.50 and 1.60 for predicting no change"}}, "known_limit": "Against 12 measured cases on GaN and SiC, ten of this method's conduction edges were within about 0.8 eV, as often high as low. MgO's was about 3 eV too low, and that of an oxide of Al and Ti 1.5 eV too high. So a change in the barrier for electrons between insulators was no better than predicting none.", "caveats": ["By our own rule, a cell is partly crystallised if its cations' strongest Bragg peak is over half a perfect crystal's. Glassy ones have 0.15 to 0.4 of it, and some lie between.", "The hybrid's gaps of these glasses can miss those of real films by about 2 eV either way. Silica's is 9.9 eV against a measured 8.9 (Afanas'ev and Stesmans, 2000), and MgO's barriers on GaN are 2.3 eV for holes and 0.1 for electrons, against a measured 1.2 and 2.8 (Supardan and colleagues, 2019)."], "against_photoemission": "This very pair wasn't compared. In the check's La₂O₃ on GaN, the barrier for holes is 0.97 eV below one group's measured value. Nitrogen moves the valence edge, and this design may miss by another amount.", "quench_ps": 13.8, "partly_crystallised": false, "strongest_bragg_peak_of_the_cations": 0.202, "barriers_ev": {"electrons": 1.899, "holes": -0.15}, "r2scan_gap_at_one_k_point_ev": 1.495, "largest_force_left_ev_angstrom": 0.118, "structure_from_learned_potential": {"lattice_angstrom": [[9.567, 5.524, 0.0], [-9.567, 5.524, 0.0], [0.0, 0.0, 46.567]], "sites_fractional": [["Ga", 0.0024, 0.5013, 0.601], ["Ga", 0.1796, 0.8346, 0.601], ["Ga", 0.9923, 0.9888, 0.6035], ["Ga", 0.166, 0.3405, 0.6008], ["Ga", 0.3296, 0.6607, 0.6041], ["Ga", 0.3313, 0.1677, 0.6025], ["Ga", 0.5025, 0.4992, 0.6041], ["Ga", 0.6603, 0.8329, 0.6064], ["Ga", 0.5008, 0.0001, 0.5938], ["Ga", 0.6694, 0.3301, 0.6022], ["Ga", 0.8244, 0.6607, 0.5997], ["Ga", 0.8389, 0.159, 0.6048], ["N", 0.1695, 0.6649, 0.5877], ["N", 0.3363, 0.0056, 0.587], ["N", 0.1599, 0.1647, 0.5904], ["N", 0.3378, 0.5009, 0.5887], ["N", 0.4935, 0.8285, 0.5893], ["N", 0.5018, 0.3314, 0.5891], ["N", 0.6628, 0.6703, 0.5885], ["N", 0.8288, 0.9914, 0.5894], ["N", 0.6728, 0.1634, 0.5889], ["N", 0.8335, 0.4975, 0.5884], ["N", 0.0031, 0.8271, 0.5898], ["N", 0.9948, 0.3303, 0.5882], ["Ga", 0.1675, 0.6662, 0.5462], ["Ga", 0.3321, 0.001, 0.5451], ["Ga", 0.1652, 0.1663, 0.5473], ["Ga", 0.3347, 0.5005, 0.5468], ["Ga", 0.4995, 0.8298, 0.5464], ["Ga", 0.5003, 0.3338, 0.5471], ["Ga", 0.6652, 0.6674, 0.5469], ["Ga", 0.8322, 0.9984, 0.5474], ["Ga", 0.6701, 0.1686, 0.546], ["Ga", 0.8337, 0.4998, 0.5463], ["Ga", 0.0003, 0.8328, 0.5469], ["Ga", 0.9989, 0.3324, 0.5465], ["N", 0.0, 0.5, 0.533], ["N", 0.1667, 0.8333, 0.533], ["N", 0.0, 0.0, 0.533], ["N", 0.1667, 0.3333, 0.533], ["N", 0.3333, 0.6667, 0.533], ["N", 0.3333, 0.1667, 0.533], ["N", 0.5, 0.5, 0.533], ["N", 0.6667, 0.8333, 0.533], ["N", 0.5, 0.0, 0.533], ["N", 0.6667, 0.3333, 0.533], ["N", 0.8333, 0.6667, 0.533], ["N", 0.8333, 0.1667, 0.533], ["Ga", 0.0, 0.5, 0.491], ["Ga", 0.1667, 0.8333, 0.491], ["Ga", 0.0, 0.0, 0.491], ["Ga", 0.1667, 0.3333, 0.491], ["Ga", 0.3333, 0.6667, 0.491], ["Ga", 0.3333, 0.1667, 0.491], ["Ga", 0.5, 0.5, 0.491], ["Ga", 0.6667, 0.8333, 0.491], ["Ga", 0.5, 0.0, 0.491], ["Ga", 0.6667, 0.3333, 0.491], ["Ga", 0.8333, 0.6667, 0.491], ["Ga", 0.8333, 0.1667, 0.491], ["N", 0.1667, 0.6667, 0.4772], ["N", 0.3333, 1.0, 0.4772], ["N", 0.1667, 0.1667, 0.4772], ["N", 0.3333, 0.5, 0.4772], ["N", 0.5, 0.8333, 0.4772], ["N", 0.5, 0.3333, 0.4772], ["N", 0.6667, 0.6667, 0.4772], ["N", 0.8333, 1.0, 0.4772], ["N", 0.6667, 0.1667, 0.4772], ["N", 0.8333, 0.5, 0.4772], ["N", 0.0, 0.8333, 0.4772], ["N", 1.0, 0.3333, 0.4772], ["Ga", 0.1667, 0.6667, 0.4352], ["Ga", 0.3333, 1.0, 0.4352], ["Ga", 0.1667, 0.1667, 0.4352], ["Ga", 0.3333, 0.5, 0.4352], ["Ga", 0.5, 0.8333, 0.4352], ["Ga", 0.5, 0.3333, 0.4352], ["Ga", 0.6667, 0.6667, 0.4352], ["Ga", 0.8333, 1.0, 0.4352], ["Ga", 0.6667, 0.1667, 0.4352], ["Ga", 0.8333, 0.5, 0.4352], ["Ga", 0.0, 0.8333, 0.4352], ["Ga", 1.0, 0.3333, 0.4352], ["N", 0.0, 0.5, 0.4215], ["N", 0.1667, 0.8333, 0.4215], ["N", 0.0, 0.0, 0.4215], ["N", 0.1667, 0.3333, 0.4215], ["N", 0.3333, 0.6667, 0.4215], ["N", 0.3333, 0.1667, 0.4215], ["N", 0.5, 0.5, 0.4215], ["N", 0.6667, 0.8333, 0.4215], ["N", 0.5, 0.0, 0.4215], ["N", 0.6667, 0.3333, 0.4215], ["N", 0.8333, 0.6667, 0.4215], ["N", 0.8333, 0.1667, 0.4215], ["Ga", 0.0, 0.5, 0.3794], ["Ga", 0.1667, 0.8333, 0.3794], ["Ga", 0.0, 0.0, 0.3794], ["Ga", 0.1667, 0.3333, 0.3794], ["Ga", 0.3333, 0.6667, 0.3794], ["Ga", 0.3333, 0.1667, 0.3794], ["Ga", 0.5, 0.5, 0.3794], ["Ga", 0.6667, 0.8333, 0.3794], ["Ga", 0.5, 0.0, 0.3794], ["Ga", 0.6667, 0.3333, 0.3794], ["Ga", 0.8333, 0.6667, 0.3794], ["Ga", 0.8333, 0.1667, 0.3794], ["N", 0.1667, 0.6667, 0.3657], ["N", 0.3333, 1.0, 0.3657], ["N", 0.1667, 0.1667, 0.3657], ["N", 0.3333, 0.5, 0.3657], ["N", 0.5, 0.8333, 0.3657], ["N", 0.5, 0.3333, 0.3657], ["N", 0.6667, 0.6667, 0.3657], ["N", 0.8333, 1.0, 0.3657], ["N", 0.6667, 0.1667, 0.3657], ["N", 0.8333, 0.5, 0.3657], ["N", 0.0, 0.8333, 0.3657], ["N", 1.0, 0.3333, 0.3657], ["H", 0.3333, 1.0, 0.3438], ["H", 0.1667, 0.1667, 0.3438], ["H", 0.3333, 0.5, 0.3438], ["H", 0.5, 0.8333, 0.3438], ["H", 0.6667, 0.6667, 0.3438], ["H", 0.6667, 0.1667, 0.3438], ["H", 0.8333, 0.5, 0.3438], ["H", 0.0, 0.8333, 0.3438], ["H", 1.0, 0.3333, 0.3438], ["Ga", 0.0082, 0.5028, 0.9985], ["Ga", 0.164, 0.8289, 0.0011], ["Ga", 0.0104, 0.0032, 0.9987], ["Ga", 0.1978, 0.349, 0.0], ["Ga", 0.3384, 0.6718, 0.0004], ["Ga", 0.3378, 0.1642, 0.9988], ["Ga", 0.4859, 0.4906, 0.001], ["Ga", 0.6738, 0.8358, 0.9987], ["Ga", 0.5, 0.9996, 0.9996], ["Ga", 0.6688, 0.3305, 0.0098], ["Ga", 0.8203, 0.6512, 0.9999], ["Ga", 0.843, 0.1761, 0.9982], ["N", 0.1694, 0.6679, 0.0138], ["N", 0.333, 0.9963, 0.0144], ["N", 0.175, 0.1704, 0.0137], ["N", 0.3384, 0.514, 0.0179], ["N", 0.5081, 0.8389, 0.0128], ["N", 0.5011, 0.3299, 0.0143], ["N", 0.6594, 0.6612, 0.013], ["N", 0.8416, 0.0054, 0.0116], ["N", 0.6703, 0.1637, 0.0144], ["N", 0.8384, 0.4963, 0.0146], ["N", 0.9919, 0.8246, 0.0128], ["N", 0.0153, 0.3385, 0.0114], ["Ga", 0.1676, 0.6668, 0.0558], ["Ga", 0.3334, 0.9996, 0.0559], ["Ga", 0.1675, 0.1673, 0.0556], ["Ga", 0.3331, 0.5015, 0.0578], ["Ga", 0.5009, 0.8334, 0.0552], ["Ga", 0.4974, 0.3327, 0.057], ["Ga", 0.6652, 0.6663, 0.0554], ["Ga", 0.8348, 0.0007, 0.0547], ["Ga", 0.667, 0.1633, 0.0568], ["Ga", 0.8367, 0.5023, 0.057], ["Ga", 0.999, 0.8326, 0.0553], ["Ga", 0.0029, 0.3345, 0.0546], ["N", 0.0, 0.5, 0.0695], ["N", 0.1667, 0.8333, 0.0695], ["N", 0.0, 0.0, 0.0695], ["N", 0.1667, 0.3333, 0.0695], ["N", 0.3333, 0.6667, 0.0695], ["N", 0.3333, 0.1667, 0.0695], ["N", 0.5, 0.5, 0.0695], ["N", 0.6667, 0.8333, 0.0695], ["N", 0.5, 0.0, 0.0695], ["N", 0.6667, 0.3333, 0.0695], ["N", 0.8333, 0.6667, 0.0695], ["N", 0.8333, 0.1667, 0.0695], ["Ga", 0.0, 0.5, 0.1115], ["Ga", 0.1667, 0.8333, 0.1115], ["Ga", 0.0, 0.0, 0.1115], ["Ga", 0.1667, 0.3333, 0.1115], ["Ga", 0.3333, 0.6667, 0.1115], ["Ga", 0.3333, 0.1667, 0.1115], ["Ga", 0.5, 0.5, 0.1115], ["Ga", 0.6667, 0.8333, 0.1115], ["Ga", 0.5, 0.0, 0.1115], ["Ga", 0.6667, 0.3333, 0.1115], ["Ga", 0.8333, 0.6667, 0.1115], ["Ga", 0.8333, 0.1667, 0.1115], ["N", 0.1667, 0.6667, 0.1253], ["N", 0.3333, 1.0, 0.1253], ["N", 0.1667, 0.1667, 0.1253], ["N", 0.3333, 0.5, 0.1253], ["N", 0.5, 0.8333, 0.1253], ["N", 0.5, 0.3333, 0.1253], ["N", 0.6667, 0.6667, 0.1253], ["N", 0.8333, 1.0, 0.1253], ["N", 0.6667, 0.1667, 0.1253], ["N", 0.8333, 0.5, 0.1253], ["N", 0.0, 0.8333, 0.1253], ["N", 1.0, 0.3333, 0.1253], ["Ga", 0.1667, 0.6667, 0.1673], ["Ga", 0.3333, 1.0, 0.1673], ["Ga", 0.1667, 0.1667, 0.1673], ["Ga", 0.3333, 0.5, 0.1673], ["Ga", 0.5, 0.8333, 0.1673], ["Ga", 0.5, 0.3333, 0.1673], ["Ga", 0.6667, 0.6667, 0.1673], ["Ga", 0.8333, 1.0, 0.1673], ["Ga", 0.6667, 0.1667, 0.1673], ["Ga", 0.8333, 0.5, 0.1673], ["Ga", 0.0, 0.8333, 0.1673], ["Ga", 1.0, 0.3333, 0.1673], ["N", 0.0, 0.5, 0.1811], ["N", 0.1667, 0.8333, 0.1811], ["N", 0.0, 0.0, 0.1811], ["N", 0.1667, 0.3333, 0.1811], ["N", 0.3333, 0.6667, 0.1811], ["N", 0.3333, 0.1667, 0.1811], ["N", 0.5, 0.5, 0.1811], ["N", 0.6667, 0.8333, 0.1811], ["N", 0.5, 0.0, 0.1811], ["N", 0.6667, 0.3333, 0.1811], ["N", 0.8333, 0.6667, 0.1811], ["N", 0.8333, 0.1667, 0.1811], ["Ga", 0.0, 0.5, 0.2231], ["Ga", 0.1667, 0.8333, 0.2231], ["Ga", 0.0, 0.0, 0.2231], ["Ga", 0.1667, 0.3333, 0.2231], ["Ga", 0.3333, 0.6667, 0.2231], ["Ga", 0.3333, 0.1667, 0.2231], ["Ga", 0.5, 0.5, 0.2231], ["Ga", 0.6667, 0.8333, 0.2231], ["Ga", 0.5, 0.0, 0.2231], ["Ga", 0.6667, 0.3333, 0.2231], ["Ga", 0.8333, 0.6667, 0.2231], ["Ga", 0.8333, 0.1667, 0.2231], ["N", 0.1667, 0.6667, 0.2368], ["N", 0.3333, 1.0, 0.2368], ["N", 0.1667, 0.1667, 0.2368], ["N", 0.3333, 0.5, 0.2368], ["N", 0.5, 0.8333, 0.2368], ["N", 0.5, 0.3333, 0.2368], ["N", 0.6667, 0.6667, 0.2368], ["N", 0.8333, 1.0, 0.2368], ["N", 0.6667, 0.1667, 0.2368], ["N", 0.8333, 0.5, 0.2368], ["N", 0.0, 0.8333, 0.2368], ["N", 1.0, 0.3333, 0.2368], ["H", 0.3333, 1.0, 0.2587], ["H", 0.1667, 0.1667, 0.2587], ["H", 0.3333, 0.5, 0.2587], ["H", 0.5, 0.8333, 0.2587], ["H", 0.6667, 0.6667, 0.2587], ["H", 0.6667, 0.1667, 0.2587], ["H", 0.8333, 0.5, 0.2587], ["H", 0.0, 0.8333, 0.2587], ["H", 1.0, 0.3333, 0.2587], ["O", 0.229, 0.8518, 0.6394], ["N", 0.5341, 0.5736, 0.7817], ["O", 0.7096, 0.2874, 0.7879], ["O", 0.2969, 0.6333, 0.6444], ["O", 0.284, 0.2296, 0.8891], ["N", 0.3597, 0.4091, 0.9683], ["La", 0.858, 0.3163, 0.6699], ["La", 0.75, 0.0349, 0.9284], ["O", 0.035, 0.5155, 0.6408], ["La", 0.4819, 0.1798, 0.8731], ["O", 0.8361, 0.5881, 0.7701], ["N", 0.0721, 0.0103, 0.9598], ["B", 0.8767, 0.9622, 0.8199], ["O", 0.8207, 0.9959, 0.8427], ["N", 0.3327, 0.1061, 0.9579], ["N", 0.5299, 0.3978, 0.7465], ["O", 0.5403, 0.6143, 0.8333], ["La", 0.1869, 0.6545, 0.9263], ["O", 0.1786, 0.5146, 0.8406], ["La", 0.6456, 0.4443, 0.8031], ["La", 0.2212, 0.2373, 0.9351], ["O", 0.1425, 0.4853, 0.6824], ["O", 0.3325, 0.3247, 0.6906], ["B", 0.159, 0.8701, 0.8782], ["La", 0.7274, 0.7004, 0.8674], ["La", 0.0631, 0.5614, 0.7227], ["O", 0.7059, 0.3079, 0.8544], ["La", 0.2715, 0.1994, 0.7361], ["O", 0.8003, 0.421, 0.708], ["O", 0.5653, 0.9917, 0.8918], ["B", 0.4926, 0.8573, 0.8934], ["O", 0.1291, 0.28, 0.8447], ["O", 0.764, 0.5898, 0.962], ["La", 0.4131, 0.8911, 0.675], ["O", 0.8286, 0.2081, 0.96], ["O", 0.5, 0.1062, 0.698], ["N", 0.5301, 0.5104, 0.644], ["O", 0.0329, 0.1604, 0.7118], ["O", 0.1208, 0.9205, 0.7461], ["La", 0.4085, 0.5631, 0.6837], ["La", 0.3549, 0.4445, 0.8649], ["B", 0.079, 0.881, 0.7183], ["O", 0.0086, 0.9731, 0.8244], ["O", 0.5499, 0.5403, 0.8956], ["O", 0.4392, 0.3014, 0.8359], ["La", 0.5005, 0.6201, 0.9379], ["O", 0.4376, 0.7135, 0.8023], ["B", 0.0504, 0.3494, 0.9074], ["O", 0.1998, 0.8537, 0.8012], ["O", 0.8338, 0.6292, 0.8329], ["O", 0.9921, 0.2055, 0.9083], ["O", 0.7897, 0.8241, 0.7307], ["O", 0.9542, 0.3317, 0.8277], ["B", 0.1591, 0.5073, 0.6515], ["La", 0.6224, 0.8232, 0.7573], ["O", 0.3182, 0.1625, 0.6416], ["La", 0.7433, 0.5892, 0.7261], ["La", 0.19, 0.4342, 0.7794], ["O", 0.3414, 0.6743, 0.9607], ["B", 0.6675, 0.6042, 0.6534], ["O", 0.8084, 0.9055, 0.7948], ["La", 0.7093, 0.1347, 0.819], ["O", 0.827, 0.8918, 0.9017], ["O", 0.4792, 0.0322, 0.8333], ["O", 0.3584, 0.4824, 0.7423], ["O", 0.6857, 0.3089, 0.6409], ["B", 0.083, 0.3714, 0.8382], ["O", 0.5111, 0.0285, 0.9597], ["La", 0.7908, 0.4176, 0.9345], ["O", 0.9795, 0.9551, 0.6432], ["La", 0.2803, 0.1078, 0.8091], ["O", 0.163, 0.8464, 0.9595], ["O", 0.9723, 0.4135, 0.9029], ["O", 0.1553, 0.7425, 0.8767], ["La", 0.0257, 0.7837, 0.6611], ["O", 0.8662, 0.1464, 0.6439], ["B", 0.502, 0.6345, 0.8058], ["O", 0.3881, 0.1092, 0.7658], ["O", 0.6221, 0.8444, 0.6444], ["O", 0.1927, 0.4341, 0.9123], ["O", 0.5476, 0.213, 0.9281], ["O", 0.259, 0.7822, 0.7093], ["La", 0.3151, 0.7991, 0.8347], ["O", 0.0106, 0.3248, 0.7424], ["La", 0.5043, 0.2879, 0.6703], ["La", 0.9232, 0.5058, 0.8579], ["O", 0.177, 0.6235, 0.7639], ["O", 0.817, 0.1559, 0.7133], ["O", 0.5767, 0.9978, 0.7659], ["O", 0.1264, 0.9752, 0.6962], ["O", 0.5405, 0.8091, 0.7048], ["La", 0.1276, 0.1775, 0.6646], ["O", 0.2081, 0.2333, 0.7805], ["O", 0.0031, 0.5325, 0.9596], ["O", 0.1648, 0.3821, 0.6398], ["O", 0.0881, 0.8966, 0.899], ["N", 0.421, 0.7219, 0.8968], ["La", 0.6369, 0.2126, 0.7422], ["O", 0.2374, 0.9731, 0.8588], ["O", 0.7951, 0.642, 0.6396], ["O", 0.8465, 0.5921, 0.9002], ["O", 0.6917, 0.8356, 0.9585], ["B", 0.1901, 0.9854, 0.9583], ["La", 0.3247, 0.8774, 0.7568], ["La", 0.9652, 0.797, 0.7872], ["O", 0.9919, 0.7389, 0.7117], ["B", 0.4657, 0.1143, 0.9481], ["O", 0.6833, 0.6571, 0.6812], ["La", 0.7666, 0.9169, 0.6849], ["B", 0.9542, 0.2126, 0.7234], ["La", 0.9098, 0.7917, 0.9346], ["La", 0.0401, 0.0668, 0.8723], ["B", 0.4731, 0.4818, 0.7564]]}, "structure_after_r2scan": {"lattice_angstrom": [[9.567, 5.524, 0.0], [-9.567, 5.524, 0.0], [0.0, 0.0, 46.567]], "sites_fractional": [["Ga", 0.0003, 0.5012, 0.6013], ["Ga", 0.1764, 0.8342, 0.6018], ["Ga", 0.9924, 0.9918, 0.6039], ["Ga", 0.1643, 0.3408, 0.6013], ["Ga", 0.3285, 0.6615, 0.6044], ["Ga", 0.3323, 0.1693, 0.6039], ["Ga", 0.5012, 0.5, 0.604], ["Ga", 0.6571, 0.8317, 0.6052], ["Ga", 0.4995, 0.9999, 0.5944], ["Ga", 0.6671, 0.3311, 0.6025], ["Ga", 0.8237, 0.6624, 0.5999], ["Ga", 0.8353, 0.16, 0.6049], ["N", 0.1679, 0.6656, 0.5878], ["N", 0.3346, 0.0055, 0.5877], ["N", 0.1608, 0.1662, 0.5906], ["N", 0.3357, 0.5012, 0.5886], ["N", 0.4909, 0.8282, 0.5885], ["N", 0.5005, 0.3321, 0.5889], ["N", 0.6622, 0.6704, 0.5879], ["N", 0.8284, 0.9933, 0.5894], ["N", 0.6705, 0.1642, 0.5888], ["N", 0.8322, 0.4988, 0.5884], ["N", 0.0018, 0.8292, 0.5899], ["N", 0.9933, 0.3305, 0.5882], ["Ga", 0.1674, 0.6664, 0.5466], ["Ga", 0.332, 0.0012, 0.5458], ["Ga", 0.1655, 0.1666, 0.5478], ["Ga", 0.3345, 0.5006, 0.5471], ["Ga", 0.4989, 0.8301, 0.5463], ["Ga", 0.5, 0.3337, 0.5474], ["Ga", 0.6652, 0.6673, 0.5468], ["Ga", 0.8324, 0.9988, 0.5477], ["Ga", 0.6698, 0.1685, 0.5464], ["Ga", 0.8335, 0.4998, 0.5466], ["Ga", 0.0003, 0.8331, 0.5473], ["Ga", 0.9987, 0.3325, 0.5468], ["N", 0.0, 0.5, 0.533], ["N", 0.1667, 0.8333, 0.533], ["N", 0.0, 0.0, 0.533], ["N", 0.1667, 0.3333, 0.533], ["N", 0.3333, 0.6667, 0.533], ["N", 0.3333, 0.1667, 0.533], ["N", 0.5, 0.5, 0.533], ["N", 0.6667, 0.8333, 0.533], ["N", 0.5, 0.0, 0.533], ["N", 0.6667, 0.3333, 0.533], ["N", 0.8333, 0.6667, 0.533], ["N", 0.8333, 0.1667, 0.533], ["Ga", 0.0, 0.5, 0.491], ["Ga", 0.1667, 0.8333, 0.491], ["Ga", 0.0, 0.0, 0.491], ["Ga", 0.1667, 0.3333, 0.491], ["Ga", 0.3333, 0.6667, 0.491], ["Ga", 0.3333, 0.1667, 0.491], ["Ga", 0.5, 0.5, 0.491], ["Ga", 0.6667, 0.8333, 0.491], ["Ga", 0.5, 0.0, 0.491], ["Ga", 0.6667, 0.3333, 0.491], ["Ga", 0.8333, 0.6667, 0.491], ["Ga", 0.8333, 0.1667, 0.491], ["N", 0.1667, 0.6667, 0.4772], ["N", 0.3333, 1.0, 0.4772], ["N", 0.1667, 0.1667, 0.4772], ["N", 0.3333, 0.5, 0.4772], ["N", 0.5, 0.8333, 0.4772], ["N", 0.5, 0.3333, 0.4772], ["N", 0.6667, 0.6667, 0.4772], ["N", 0.8333, 1.0, 0.4772], ["N", 0.6667, 0.1667, 0.4772], ["N", 0.8333, 0.5, 0.4772], ["N", 0.0, 0.8333, 0.4772], ["N", 1.0, 0.3333, 0.4772], ["Ga", 0.1667, 0.6667, 0.4352], ["Ga", 0.3333, 1.0, 0.4352], ["Ga", 0.1667, 0.1667, 0.4352], ["Ga", 0.3333, 0.5, 0.4352], ["Ga", 0.5, 0.8333, 0.4352], ["Ga", 0.5, 0.3333, 0.4352], ["Ga", 0.6667, 0.6667, 0.4352], ["Ga", 0.8333, 1.0, 0.4352], ["Ga", 0.6667, 0.1667, 0.4352], ["Ga", 0.8333, 0.5, 0.4352], ["Ga", 0.0, 0.8333, 0.4352], ["Ga", 1.0, 0.3333, 0.4352], ["N", 0.0, 0.5, 0.4215], ["N", 0.1667, 0.8333, 0.4215], ["N", 0.0, 0.0, 0.4215], ["N", 0.1667, 0.3333, 0.4215], ["N", 0.3333, 0.6667, 0.4215], ["N", 0.3333, 0.1667, 0.4215], ["N", 0.5, 0.5, 0.4215], ["N", 0.6667, 0.8333, 0.4215], ["N", 0.5, 0.0, 0.4215], ["N", 0.6667, 0.3333, 0.4215], ["N", 0.8333, 0.6667, 0.4215], ["N", 0.8333, 0.1667, 0.4215], ["Ga", 0.0, 0.5, 0.3794], ["Ga", 0.1667, 0.8333, 0.3794], ["Ga", 0.0, 0.0, 0.3794], ["Ga", 0.1667, 0.3333, 0.3794], ["Ga", 0.3333, 0.6667, 0.3794], ["Ga", 0.3333, 0.1667, 0.3794], ["Ga", 0.5, 0.5, 0.3794], ["Ga", 0.6667, 0.8333, 0.3794], ["Ga", 0.5, 0.0, 0.3794], ["Ga", 0.6667, 0.3333, 0.3794], ["Ga", 0.8333, 0.6667, 0.3794], ["Ga", 0.8333, 0.1667, 0.3794], ["N", 0.1667, 0.6667, 0.3657], ["N", 0.3333, 1.0, 0.3657], ["N", 0.1667, 0.1667, 0.3657], ["N", 0.3333, 0.5, 0.3657], ["N", 0.5, 0.8333, 0.3657], ["N", 0.5, 0.3333, 0.3657], ["N", 0.6667, 0.6667, 0.3657], ["N", 0.8333, 1.0, 0.3657], ["N", 0.6667, 0.1667, 0.3657], ["N", 0.8333, 0.5, 0.3657], ["N", 0.0, 0.8333, 0.3657], ["N", 1.0, 0.3333, 0.3657], ["H", 0.3333, 1.0, 0.3438], ["H", 0.1667, 0.1667, 0.3438], ["H", 0.3333, 0.5, 0.3438], ["H", 0.5, 0.8333, 0.3438], ["H", 0.6667, 0.6667, 0.3438], ["H", 0.6667, 0.1667, 0.3438], ["H", 0.8333, 0.5, 0.3438], ["H", 0.0, 0.8333, 0.3438], ["H", 1.0, 0.3333, 0.3438], ["Ga", 0.008, 0.5029, 0.9988], ["Ga", 0.1619, 0.8289, 0.0011], ["Ga", 0.0064, 0.0031, 0.9979], ["Ga", 0.1977, 0.3516, 0.9993], ["Ga", 0.3349, 0.6731, 0.9993], ["Ga", 0.3333, 0.1619, 0.9997], ["Ga", 0.4868, 0.4947, 0.9995], ["Ga", 0.6708, 0.8343, 0.9974], ["Ga", 0.4989, 0.0014, 0.9997], ["Ga", 0.6676, 0.3326, 0.0091], ["Ga", 0.8214, 0.6521, 0.9995], ["Ga", 0.8413, 0.1776, 0.999], ["N", 0.1679, 0.669, 0.0142], ["N", 0.3312, 0.9955, 0.0148], ["N", 0.1726, 0.1712, 0.0135], ["N", 0.3389, 0.5169, 0.0175], ["N", 0.5066, 0.8392, 0.0123], ["N", 0.4989, 0.3311, 0.0138], ["N", 0.6601, 0.6626, 0.0127], ["N", 0.8382, 0.0046, 0.0113], ["N", 0.6689, 0.1656, 0.0148], ["N", 0.8381, 0.4969, 0.015], ["N", 0.991, 0.8263, 0.013], ["N", 0.0149, 0.339, 0.012], ["Ga", 0.1676, 0.6671, 0.0557], ["Ga", 0.3331, 0.9991, 0.056], ["Ga", 0.1668, 0.1674, 0.0553], ["Ga", 0.3331, 0.502, 0.0573], ["Ga", 0.5007, 0.8332, 0.0547], ["Ga", 0.4972, 0.3331, 0.0565], ["Ga", 0.665, 0.6664, 0.0549], ["Ga", 0.8342, 0.0002, 0.0543], ["Ga", 0.6668, 0.1639, 0.0567], ["Ga", 0.8366, 0.5022, 0.0568], ["Ga", 0.9986, 0.8327, 0.0551], ["Ga", 0.0033, 0.3348, 0.0546], ["N", 0.0, 0.5, 0.0695], ["N", 0.1667, 0.8333, 0.0695], ["N", 0.0, 0.0, 0.0695], ["N", 0.1667, 0.3333, 0.0695], ["N", 0.3333, 0.6667, 0.0695], ["N", 0.3333, 0.1667, 0.0695], ["N", 0.5, 0.5, 0.0695], ["N", 0.6667, 0.8333, 0.0695], ["N", 0.5, 0.0, 0.0695], ["N", 0.6667, 0.3333, 0.0695], ["N", 0.8333, 0.6667, 0.0695], ["N", 0.8333, 0.1667, 0.0695], ["Ga", 0.0, 0.5, 0.1115], ["Ga", 0.1667, 0.8333, 0.1115], ["Ga", 0.0, 0.0, 0.1115], ["Ga", 0.1667, 0.3333, 0.1115], ["Ga", 0.3333, 0.6667, 0.1115], ["Ga", 0.3333, 0.1667, 0.1115], ["Ga", 0.5, 0.5, 0.1115], ["Ga", 0.6667, 0.8333, 0.1115], ["Ga", 0.5, 0.0, 0.1115], ["Ga", 0.6667, 0.3333, 0.1115], ["Ga", 0.8333, 0.6667, 0.1115], ["Ga", 0.8333, 0.1667, 0.1115], ["N", 0.1667, 0.6667, 0.1253], ["N", 0.3333, 1.0, 0.1253], ["N", 0.1667, 0.1667, 0.1253], ["N", 0.3333, 0.5, 0.1253], ["N", 0.5, 0.8333, 0.1253], ["N", 0.5, 0.3333, 0.1253], ["N", 0.6667, 0.6667, 0.1253], ["N", 0.8333, 1.0, 0.1253], ["N", 0.6667, 0.1667, 0.1253], ["N", 0.8333, 0.5, 0.1253], ["N", 0.0, 0.8333, 0.1253], ["N", 1.0, 0.3333, 0.1253], ["Ga", 0.1667, 0.6667, 0.1673], ["Ga", 0.3333, 1.0, 0.1673], ["Ga", 0.1667, 0.1667, 0.1673], ["Ga", 0.3333, 0.5, 0.1673], ["Ga", 0.5, 0.8333, 0.1673], ["Ga", 0.5, 0.3333, 0.1673], ["Ga", 0.6667, 0.6667, 0.1673], ["Ga", 0.8333, 1.0, 0.1673], ["Ga", 0.6667, 0.1667, 0.1673], ["Ga", 0.8333, 0.5, 0.1673], ["Ga", 0.0, 0.8333, 0.1673], ["Ga", 1.0, 0.3333, 0.1673], ["N", 0.0, 0.5, 0.1811], ["N", 0.1667, 0.8333, 0.1811], ["N", 0.0, 0.0, 0.1811], ["N", 0.1667, 0.3333, 0.1811], ["N", 0.3333, 0.6667, 0.1811], ["N", 0.3333, 0.1667, 0.1811], ["N", 0.5, 0.5, 0.1811], ["N", 0.6667, 0.8333, 0.1811], ["N", 0.5, 0.0, 0.1811], ["N", 0.6667, 0.3333, 0.1811], ["N", 0.8333, 0.6667, 0.1811], ["N", 0.8333, 0.1667, 0.1811], ["Ga", 0.0, 0.5, 0.2231], ["Ga", 0.1667, 0.8333, 0.2231], ["Ga", 0.0, 0.0, 0.2231], ["Ga", 0.1667, 0.3333, 0.2231], ["Ga", 0.3333, 0.6667, 0.2231], ["Ga", 0.3333, 0.1667, 0.2231], ["Ga", 0.5, 0.5, 0.2231], ["Ga", 0.6667, 0.8333, 0.2231], ["Ga", 0.5, 0.0, 0.2231], ["Ga", 0.6667, 0.3333, 0.2231], ["Ga", 0.8333, 0.6667, 0.2231], ["Ga", 0.8333, 0.1667, 0.2231], ["N", 0.1667, 0.6667, 0.2368], ["N", 0.3333, 1.0, 0.2368], ["N", 0.1667, 0.1667, 0.2368], ["N", 0.3333, 0.5, 0.2368], ["N", 0.5, 0.8333, 0.2368], ["N", 0.5, 0.3333, 0.2368], ["N", 0.6667, 0.6667, 0.2368], ["N", 0.8333, 1.0, 0.2368], ["N", 0.6667, 0.1667, 0.2368], ["N", 0.8333, 0.5, 0.2368], ["N", 0.0, 0.8333, 0.2368], ["N", 1.0, 0.3333, 0.2368], ["H", 0.3333, 1.0, 0.2587], ["H", 0.1667, 0.1667, 0.2587], ["H", 0.3333, 0.5, 0.2587], ["H", 0.5, 0.8333, 0.2587], ["H", 0.6667, 0.6667, 0.2587], ["H", 0.6667, 0.1667, 0.2587], ["H", 0.8333, 0.5, 0.2587], ["H", 0.0, 0.8333, 0.2587], ["H", 1.0, 0.3333, 0.2587], ["O", 0.2186, 0.8525, 0.6404], ["N", 0.5472, 0.6139, 0.7738], ["O", 0.6865, 0.3059, 0.793], ["O", 0.2924, 0.6335, 0.6441], ["O", 0.2944, 0.236, 0.8885], ["N", 0.3583, 0.4197, 0.9676], ["La", 0.8532, 0.3216, 0.671], ["La", 0.7821, 0.0447, 0.929], ["O", 0.0299, 0.5146, 0.6409], ["La", 0.484, 0.1809, 0.8757], ["O", 0.8383, 0.5957, 0.7701], ["N", 0.0577, 0.0084, 0.9585], ["B", 0.904, 0.9732, 0.8159], ["O", 0.8344, 0.0, 0.8374], ["N", 0.3184, 0.1011, 0.9595], ["N", 0.5278, 0.4152, 0.744], ["O", 0.5188, 0.6373, 0.8257], ["La", 0.1636, 0.6661, 0.9242], ["O", 0.2069, 0.519, 0.834], ["La", 0.6349, 0.476, 0.8009], ["La", 0.2345, 0.2442, 0.9345], ["O", 0.1403, 0.4895, 0.6826], ["O", 0.3345, 0.3362, 0.6909], ["B", 0.1591, 0.8695, 0.8768], ["La", 0.7137, 0.7512, 0.8585], ["La", 0.0593, 0.5715, 0.7228], ["O", 0.7111, 0.311, 0.8631], ["La", 0.2728, 0.2119, 0.7375], ["O", 0.7962, 0.4389, 0.7066], ["O", 0.6, 0.0269, 0.8982], ["B", 0.5014, 0.8981, 0.8965], ["O", 0.1124, 0.2881, 0.8509], ["O", 0.7669, 0.5839, 0.9625], ["La", 0.4112, 0.9067, 0.6767], ["O", 0.8287, 0.2125, 0.961], ["O", 0.514, 0.1233, 0.6986], ["N", 0.5294, 0.5168, 0.6435], ["O", 0.0401, 0.1821, 0.7131], ["O", 0.1234, 0.9269, 0.7489], ["La", 0.4087, 0.5762, 0.6842], ["La", 0.36, 0.4425, 0.861], ["B", 0.0842, 0.8931, 0.721], ["O", 0.0385, 0.9974, 0.8219], ["O", 0.5571, 0.592, 0.8905], ["O", 0.4518, 0.3165, 0.8368], ["La", 0.4714, 0.6292, 0.9337], ["O", 0.442, 0.751, 0.7925], ["B", 0.0769, 0.3638, 0.9067], ["O", 0.2344, 0.8694, 0.8023], ["O", 0.8247, 0.6483, 0.8344], ["O", 0.0177, 0.2196, 0.9101], ["O", 0.8098, 0.857, 0.7237], ["O", 0.9642, 0.361, 0.8276], ["B", 0.1549, 0.5084, 0.6518], ["La", 0.6711, 0.8781, 0.7547], ["O", 0.3279, 0.1719, 0.6429], ["La", 0.7483, 0.6158, 0.7272], ["La", 0.1835, 0.445, 0.7793], ["O", 0.3271, 0.6841, 0.96], ["B", 0.6659, 0.6113, 0.6531], ["O", 0.8391, 0.9007, 0.7918], ["La", 0.7168, 0.1571, 0.8196], ["O", 0.842, 0.9059, 0.8976], ["O", 0.4968, 0.0321, 0.8389], ["O", 0.3442, 0.4854, 0.7409], ["O", 0.683, 0.3141, 0.641], ["B", 0.0891, 0.3864, 0.8383], ["O", 0.5097, 0.0417, 0.9609], ["La", 0.793, 0.4051, 0.9361], ["O", 0.9799, 0.9655, 0.6436], ["La", 0.3031, 0.118, 0.8082], ["O", 0.149, 0.8436, 0.9602], ["O", 0.9968, 0.4247, 0.902], ["O", 0.1394, 0.7379, 0.8704], ["La", 0.0208, 0.794, 0.6632], ["O", 0.85, 0.1466, 0.6442], ["B", 0.4993, 0.6669, 0.7971], ["O", 0.3987, 0.1162, 0.7638], ["O", 0.6118, 0.8409, 0.6425], ["O", 0.221, 0.4509, 0.9102], ["O", 0.5313, 0.224, 0.9301], ["O", 0.2609, 0.7892, 0.7106], ["La", 0.3348, 0.798, 0.837], ["O", 0.9951, 0.331, 0.7441], ["La", 0.515, 0.3085, 0.6733], ["La", 0.9098, 0.514, 0.8599], ["O", 0.1587, 0.6337, 0.7651], ["O", 0.8153, 0.1603, 0.7132], ["O", 0.6206, 0.0425, 0.7701], ["O", 0.1333, 0.9886, 0.6987], ["O", 0.5421, 0.8257, 0.7044], ["La", 0.1354, 0.1869, 0.6667], ["O", 0.2325, 0.2601, 0.7834], ["O", 0.0054, 0.5277, 0.9603], ["O", 0.1582, 0.3809, 0.64], ["O", 0.1027, 0.8905, 0.9013], ["N", 0.4053, 0.7664, 0.8947], ["La", 0.644, 0.2379, 0.7443], ["O", 0.2366, 0.9811, 0.8591], ["O", 0.7958, 0.6533, 0.6395], ["O", 0.885, 0.5929, 0.9067], ["O", 0.6838, 0.8305, 0.9571], ["B", 0.1747, 0.9824, 0.9584], ["La", 0.3447, 0.8796, 0.7582], ["La", 0.9945, 0.7868, 0.7912], ["O", 0.9964, 0.752, 0.7133], ["B", 0.4558, 0.1198, 0.9496], ["O", 0.6797, 0.6607, 0.6808], ["La", 0.7654, 0.9317, 0.6806], ["B", 0.9515, 0.2227, 0.7242], ["La", 0.8956, 0.7807, 0.9319], ["La", 0.0576, 0.0721, 0.8714], ["B", 0.4706, 0.5024, 0.7522]]}, "definitions": "The barrier for holes is the channel's valence edge less the insulator's, and that for electrons is the insulator's conduction edge less the channel's. By our own rule, the glass's valence edge passes over one filled level for every 20 anions, which in oxides usually puts it 0.2 to 0.7 eV under the highest, and with nitrogen can put it further. Its conduction edge passes over up to as many empty levels that are spread over fewer than ten atoms.", "run_times": ["r²SCAN and HSE06 on the channel's crystal (4 atoms): 11 s on 16 vCPUs (Intel Xeon).", "melt, quench and vibrations of the glass with PET-MAD, 6 runs (97 atoms): 753 to 2,177 s each on 4 vCPUs (AMD EPYC, Intel Xeon).", "r²SCAN relaxation of the glass in the DFT code, 6 runs (97 atoms): 154 to 591 s each on 16 vCPUs (AMD EPYC, Intel Xeon).", "levels of the glass in the DFT code, once with HSE06 and twice with dielectric-dependent PBE0, 6 runs (97 atoms): 219 to 763 s each on 16 vCPUs (AMD EPYC, Intel Xeon).", "melt and quench of the insulator on the channel with PET-MAD, 10 runs (281 atoms): 943 to 2,924 s each on 16 vCPUs (AMD EPYC).", "r²SCAN relaxation of the stack in the DFT code, 10 runs (371 atoms): 449 to 1,200 s each on 16 vCPUs (AMD EPYC, Intel Xeon)."]}